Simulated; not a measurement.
{"material": "VSn₂ on BeTe(001)", "family": "metallic compounds on III–V and II–VI semiconductors", "design": {"semiconductor": "BeTe", "face": "(001)", "contact": "VSn2"}, "name": "VSn₂ on BeTe(001)", "semiconductor": "BeTe", "semiconductor_face": "(001)", "contact": "VSn2", "contact_structure": "relaxed from COD 1528218", "contact_space_group": "Fddd", "spin": "none, so any magnetic order is left out", "terminating_element": null, "segregated_element": null, "method": "Periodic cells of alternating semiconductor and contact, each with two interfaces and its own orientation of the contact, which takes the strain. The learned potential PET-MAD chose each cell's endings and arrangement. Our DFT code then relaxed all but the semiconductor's middle in r²SCAN (PAW, 480 eV). A barrier joins r²SCAN's Fermi level to the bulk's HSE06 band edges through the electrostatic potential in that middle, with spin–orbit coupling in the valence edge. It and the interface energy are means of the cell's two interfaces. The interface energy is against the bulk semiconductor and the strained contact, whose strain energy is the learned potential's, at the chemical potentials given, which are in the middle of any range that is left free, and against the pure element for any added atoms. That with no reservoir has each cell at the potentials that favour it least, of those that the two crystals allow. A relaxation has settled once its forces are under 0.12 eV/Å and the next step promises under 0.03 eV, or once they are under 0.35 eV/Å and two steps have gained under 0.03 eV.", "check_against_measurements": {"summary": "This method failed its comparison with measurements on such contacts. Against 47 published barriers of cleanly laid contacts on III–V crystals, nearly all pure metals and two on an antimony-covered face, it was 0.30 eV off (root mean square), and 0.19 eV too low on average. The difference between two contacts on one crystal was 0.22 eV off, which is worse than the 0.17 eV of predicting none, though the difference between two semiconductors under one metal did beat that. These compounds, the ordered alloys and interface energies are unchecked. So these values are this method's, and aren't known to be a real contact's.", "properties": {}}, "notes": ["every interface is clean and at 0 K; the search lets the outer 3 to 4 Å of each crystal mix, which for a reactive metal can take up most or all of the contact, as that may be only 11 Å thick", "the search is short and can miss the lowest arrangement, and the barriers have no image lowering or band bending", "the k-mesh is shifted to leave out the zone's centre, so states at a band's very edge aren't sampled; a negative barrier means that the Fermi level lies in the band, and its size is rough", "VASP supplied the band edges' small steps from the k-mesh to the true extrema, and the spin–orbit shift", "the comparison with measurements above has no II–VI crystal; in a separate one, electron barriers on ZnS, ZnTe and CdTe were nearly 0.4 eV too low"], "caution": "Some of these results are doubtful; see the notes after them.", "electron_barrier_eV": 1.9, "hole_barrier_eV": 0.5, "hse06_band_gap_eV": 2.41, "interface_energy_J_per_m2": 0.74, "interface_energy_with_no_reservoir_J_per_m2": 1.06, "values_are": "means over the cells", "cells_without_a_result": 0, "barrier_standard_error_eV": 0.1, "barrier_standard_error_is": "from the 0.14 eV by which such a contact's cells usually scatter", "chemical_potentials_against_the_elements_eV": {"Be": -0.47, "Te": -0.47, "V": -0.15, "Sn": -0.08}, "cells": [{"contact_face": "(001)", "contact_strains_percent": [2.8, 0.2], "area_angstrom2": 80.1, "formula": "Be40Sn48Te45V18", "electron_barrier_eV": 1.98, "hole_barrier_eV": 0.43, "interface_energy_J_per_m2": 0.72, "k_mesh": [6, 2, 1], "largest_force_eV_per_angstrom": 0.083, "relaxation_settled": true, "thickest_mixed_layer_angstrom": 0.0, "contact_atoms": 66, "contact_atoms_over_3.6_angstrom_from_the_semiconductors": 60, "structure_from_the_learned_potential": {"lattice_angstrom": [[4.002, 4.002, 0.0], [-12.007, 8.005, 0.0], [-1.691, 0.247, 44.327]], "species": ["Sn", "Sn", "Sn", "Sn", "Sn", "Sn", "Sn", "Sn", "Sn", "Sn", "Sn", "Sn", "Te", "Te", "Te", "Te", "Te", "Be", "Be", "Be", "Be", "Be", "Te", "Te", "Te", "Te", "Te", "Be", "Be", "Be", "Be", "Be", "Te", "Te", "Te", "Te", "Te", "Be", "Be", "Be", "Be", "Be", "Te", "Te", "Te", "Te", "Te", "Be", "Be", "Be", "Be", "Be", "Te", "Te", "Te", "Te", "Te", "Be", "Be", "Be", "Be", "Be", "Te", "Te", "Te", "Te", "Te", "Be", "Be", "Be", "Be", "Be", "Te", "Te", "Te", "Te", "Te", "Be", "Be", "Be", "Be", "Be", "Te", "Te", "Te", "Te", "Te", "Be", "Be", "Be", "Be", "Be", "Te", "Te", "Te", "Te", "Te", "Sn", "Sn", "Sn", "Sn", "Sn", "Sn", "Sn", "Sn", "Sn", "Sn", "Sn", "Sn", "V", "V", "V", "V", "V", "V", "Sn", "Sn", "Sn", "Sn", "Sn", "Sn", "Sn", "Sn", "Sn", "Sn", "Sn", "Sn", "V", "V", "V", "V", "V", "V", "Sn", "Sn", "Sn", "Sn", "Sn", "Sn", "Sn", "Sn", "Sn", "Sn", "Sn", "Sn", "V", "V", "V", "V", "V", "V"], "cartesian_positions_angstrom": [[-5.688, 3.804, -17.045], [-7.031, 9.172, -17.013], [-0.357, 2.468, -17.024], [0.58, 5.662, -15.358], [-7.94, 6.162, -15.324], [-10.099, 8.421, -15.281], [2.584, 3.32, -15.308], [-4.886, 6.659, -15.254], [-2.378, 4.654, -15.257], [-4.417, 4.008, -13.176], [-3.436, 8.121, -13.147], [-11.835, 7.958, -13.006], [-0.002, 2.283, -11.478], [-7.961, 9.719, -11.379], [-0.008, 5.831, -11.361], [-8.015, 6.207, -11.297], [-4.014, 6.03, -11.134], [1.991, 2.015, -10.016], [-1.976, 2.034, -9.995], [-6.016, 9.97, -9.913], [-1.913, 5.989, -9.858], [-6.097, 6.025, -9.828], [2.02, 4.012, -8.561], [-10.028, 8.019, -8.536], [-1.979, 3.98, -8.482], [-1.997, 8.001, -8.458], [-6.009, 8.019, -8.433], [3.994, 4.009, -7.104], [0.037, 3.995, -7.093], [-8.042, 8.022, -7.073], [-3.986, 3.997, -7.062], [-3.998, 8.003, -7.041], [0.007, 1.997, -5.669], [-8.01, 6.014, -5.654], [-8.012, 10.022, -5.665], [0.007, 5.993, -5.662], [-3.998, 5.996, -5.647], [-6.004, 10.006, -4.245], [-2.001, 6.004, -4.245], [-6.004, 6.004, -4.245], [2.001, 2.001, -4.245], [-2.001, 2.001, -4.245], [-10.006, 8.005, -2.83], [-2.001, 8.005, -2.83], [-6.004, 8.005, -2.83], [2.001, 4.002, -2.83], [-2.001, 4.002, -2.83], [-4.002, 8.005, -1.415], [0.0, 4.002, -1.415], [-4.002, 4.002, -1.415], [-8.005, 8.005, -1.415], [4.002, 4.002, -1.415], [-8.005, 6.004, 0.0], [0.0, 6.004, 0.0], [-4.002, 6.004, 0.0], [-8.005, 10.006, 0.0], [0.0, 2.001, 0.0], [-2.001, 6.004, 1.415], [2.001, 2.001, 1.415], [-2.001, 2.001, 1.415], [-6.004, 6.004, 1.415], [-6.004, 10.006, 1.415], [-2.001, 8.005, 2.83], [2.001, 4.002, 2.83], [-2.001, 4.002, 2.83], [-6.004, 8.005, 2.83], [-10.006, 8.005, 2.83], [0.0, 4.002, 4.245], [-8.005, 8.005, 4.245], [4.002, 4.002, 4.245], [-4.002, 4.002, 4.245], [-4.002, 8.005, 4.245], [-0.013, 6.0, 5.66], [-7.992, 10.004, 5.652], [0.002, 2.0, 5.654], [-4.013, 6.007, 5.652], [-8.0, 6.003, 5.664], [2.014, 2.007, 7.066], [-2.005, 1.977, 7.072], [-5.999, 6.017, 7.084], [-2.026, 5.999, 7.072], [-6.0, 10.011, 7.088], [-9.981, 8.018, 8.478], [-2.03, 3.99, 8.47], [2.015, 3.983, 8.491], [-6.03, 4.01, 8.494], [-6.004, 8.006, 8.529], [-0.024, 3.951, 9.892], [-4.047, 3.906, 9.893], [-11.951, 7.99, 9.924], [-8.03, 8.023, 9.968], [-3.991, 8.122, 9.949], [-3.902, 5.992, 11.214], [-7.765, 10.005, 11.332], [0.173, 5.932, 11.319], [-0.178, 1.985, 11.323], [-8.242, 6.055, 11.477], [2.016, 2.888, 12.896], [-5.946, 6.154, 13.125], [-1.826, 5.385, 13.296], [-5.92, 3.91, 14.91], [-10.234, 8.941, 15.101], [-5.011, 8.105, 15.051], [-0.456, 3.171, 15.178], [0.646, 6.141, 15.203], [-7.196, 10.119, 15.215], [-8.046, 6.761, 16.845], [2.631, 4.063, 16.908], [-2.723, 5.353, 16.87], [-3.405, 8.053, 17.328], [-2.015, 2.728, 17.466], [-8.714, 9.409, 17.423], [-4.728, 3.392, 17.434], [0.625, 2.063, 17.512], [-6.069, 8.737, 17.486], [-5.394, 6.051, 18.168], [-0.043, 4.743, 18.275], [-10.705, 7.399, 18.29], [-2.272, 6.982, 19.745], [-0.915, 1.63, 19.813], [-7.598, 8.296, 19.79], [-4.503, 9.152, 19.764], [-3.179, 3.831, 19.774], [2.177, 2.49, 19.807], [-5.386, 6.065, 21.278], [-0.044, 4.729, 21.335], [-10.715, 7.391, 21.35], [-2.722, 5.404, 22.011], [2.624, 4.06, 22.046], [-8.049, 6.724, 22.033], [-3.383, 8.066, 22.118], [-2.054, 2.732, 22.136], [-8.71, 9.393, 22.15], [-6.04, 8.721, 22.856], [-4.722, 3.404, 22.827], [0.624, 2.061, 22.863], [-3.841, 6.494, 24.368], [1.501, 5.156, 24.384], [-9.165, 7.823, 24.396], [-1.607, 4.297, 24.369], [-8.267, 10.971, 24.403], [-6.92, 5.637, 24.385], [-6.048, 8.734, 25.933], [-4.715, 3.39, 25.892], [0.621, 2.058, 25.884], [-5.367, 6.055, 26.725], [-0.063, 4.722, 26.67], [-10.723, 7.414, 26.721], [-2.716, 5.387, 26.723], [2.612, 4.066, 26.783], [-8.051, 6.743, 26.754]]}, "structure_relaxed_in_r2scan": {"lattice_angstrom": [[4.002, 4.002, 0.0], [-12.007, 8.005, 0.0], [-1.693, 0.244, 44.327]], "species": ["Sn", "Sn", "Sn", "Sn", "Sn", "Sn", "Sn", "Sn", "Sn", "Sn", "Sn", "Sn", "Te", "Te", "Te", "Te", "Te", "Be", "Be", "Be", "Be", "Be", "Te", "Te", "Te", "Te", "Te", "Be", "Be", "Be", "Be", "Be", "Te", "Te", "Te", "Te", "Te", "Be", "Be", "Be", "Be", "Be", "Te", "Te", "Te", "Te", "Te", "Be", "Be", "Be", "Be", "Be", "Te", "Te", "Te", "Te", "Te", "Be", "Be", "Be", "Be", "Be", "Te", "Te", "Te", "Te", "Te", "Be", "Be", "Be", "Be", "Be", "Te", "Te", "Te", "Te", "Te", "Be", "Be", "Be", "Be", "Be", "Te", "Te", "Te", "Te", "Te", "Be", "Be", "Be", "Be", "Be", "Te", "Te", "Te", "Te", "Te", "Sn", "Sn", "Sn", "Sn", "Sn", "Sn", "Sn", "Sn", "Sn", "Sn", "Sn", "Sn", "V", "V", "V", "V", "V", "V", "Sn", "Sn", "Sn", "Sn", "Sn", "Sn", "Sn", "Sn", "Sn", "Sn", "Sn", "Sn", "V", "V", "V", "V", "V", "V", "Sn", "Sn", "Sn", "Sn", "Sn", "Sn", "Sn", "Sn", "Sn", "Sn", "Sn", "Sn", "V", "V", "V", "V", "V", "V"], "cartesian_positions_angstrom": [[-5.685, 3.799, -17.018], [-7.039, 9.184, -16.951], [-0.352, 2.463, -16.975], [0.567, 5.65, -15.383], [-7.91, 6.238, -15.286], [-10.081, 8.462, -15.247], [2.588, 3.285, -15.299], [-4.86, 6.667, -15.269], [-2.388, 4.652, -15.272], [-4.434, 4.022, -13.126], [-3.431, 8.108, -13.097], [-11.84, 7.97, -13.008], [0.007, 2.276, -11.458], [-7.965, 9.713, -11.404], [0.0, 5.832, -11.354], [-8.025, 6.195, -11.27], [-4.029, 6.032, -11.106], [2.007, 2.007, -10.015], [-1.972, 2.028, -9.985], [-6.035, 9.964, -9.911], [-1.913, 5.99, -9.851], [-6.111, 6.017, -9.804], [2.02, 4.007, -8.562], [-10.02, 8.014, -8.54], [-1.973, 3.977, -8.485], [-2.0, 7.994, -8.449], [-6.023, 8.019, -8.433], [4.0, 4.009, -7.108], [0.037, 3.994, -7.098], [-8.043, 8.017, -7.072], [-3.984, 3.995, -7.065], [-4.006, 8.0, -7.043], [0.006, 1.999, -5.672], [-8.012, 6.012, -5.654], [-8.013, 10.019, -5.667], [0.009, 5.992, -5.665], [-4.0, 5.995, -5.65], [-6.004, 10.006, -4.245], [-2.001, 6.004, -4.245], [-6.004, 6.004, -4.245], [2.001, 2.001, -4.245], [-2.001, 2.001, -4.245], [-10.006, 8.005, -2.83], [-2.001, 8.005, -2.83], [-6.004, 8.005, -2.83], [2.001, 4.002, -2.83], [-2.001, 4.002, -2.83], [-4.002, 8.005, -1.415], [0.0, 4.002, -1.415], [-4.002, 4.002, -1.415], [-8.005, 8.005, -1.415], [4.002, 4.002, -1.415], [-8.005, 6.004, 0.0], [0.0, 6.004, 0.0], [-4.002, 6.004, 0.0], [-8.005, 10.006, 0.0], [0.0, 2.001, 0.0], [-2.001, 6.004, 1.415], [2.001, 2.001, 1.415], [-2.001, 2.001, 1.415], [-6.004, 6.004, 1.415], [-6.004, 10.006, 1.415], [-2.001, 8.005, 2.83], [2.001, 4.002, 2.83], [-2.001, 4.002, 2.83], [-6.004, 8.005, 2.83], [-10.006, 8.005, 2.83], [0.0, 4.002, 4.245], [-8.005, 8.005, 4.245], [4.002, 4.002, 4.245], [-4.002, 4.002, 4.245], [-4.002, 8.005, 4.245], [-0.012, 6.002, 5.668], [-7.994, 10.008, 5.657], [0.002, 2.001, 5.66], [-4.012, 6.006, 5.658], [-7.999, 6.003, 5.668], [2.014, 2.012, 7.068], [-2.002, 1.982, 7.073], [-5.996, 6.024, 7.084], [-2.027, 5.996, 7.076], [-5.999, 10.015, 7.082], [-9.976, 8.017, 8.475], [-2.021, 3.988, 8.482], [2.017, 3.995, 8.494], [-6.024, 4.014, 8.493], [-6.009, 8.019, 8.528], [-0.012, 3.968, 9.894], [-4.045, 3.898, 9.89], [-11.942, 7.997, 9.9], [-8.029, 8.031, 9.957], [-3.993, 8.135, 9.926], [-3.897, 5.997, 11.193], [-7.775, 10.019, 11.323], [0.208, 5.94, 11.358], [-0.154, 1.995, 11.296], [-8.258, 6.062, 11.474], [2.011, 2.894, 12.902], [-5.953, 6.142, 13.086], [-1.835, 5.434, 13.284], [-5.938, 3.948, 14.931], [-10.218, 8.958, 15.102], [-5.03, 8.083, 15.036], [-0.547, 3.103, 15.101], [0.569, 6.07, 15.262], [-7.165, 10.148, 15.243], [-8.044, 6.768, 16.817], [2.63, 4.074, 16.82], [-2.73, 5.352, 16.827], [-3.409, 8.057, 17.333], [-2.038, 2.736, 17.471], [-8.716, 9.417, 17.414], [-4.708, 3.396, 17.459], [0.637, 2.073, 17.497], [-6.076, 8.74, 17.524], [-5.401, 6.047, 18.145], [-0.052, 4.732, 18.262], [-10.707, 7.414, 18.259], [-2.274, 6.977, 19.73], [-0.899, 1.62, 19.791], [-7.583, 8.287, 19.795], [-4.5, 9.16, 19.76], [-3.186, 3.845, 19.78], [2.171, 2.492, 19.788], [-5.391, 6.069, 21.272], [-0.048, 4.72, 21.312], [-10.717, 7.395, 21.358], [-2.723, 5.417, 21.998], [2.624, 4.065, 22.03], [-8.05, 6.725, 22.026], [-3.379, 8.059, 22.118], [-2.051, 2.706, 22.116], [-8.715, 9.395, 22.14], [-6.043, 8.723, 22.884], [-4.714, 3.4, 22.835], [0.62, 2.061, 22.884], [-3.84, 6.505, 24.363], [1.495, 5.152, 24.395], [-9.166, 7.83, 24.405], [-1.603, 4.279, 24.353], [-8.271, 10.965, 24.418], [-6.919, 5.634, 24.379], [-6.057, 8.747, 25.947], [-4.711, 3.377, 25.897], [0.617, 2.056, 25.885], [-5.369, 6.048, 26.689], [-0.083, 4.718, 26.648], [-10.722, 7.413, 26.715], [-2.722, 5.381, 26.676], [2.609, 4.066, 26.804], [-8.033, 6.749, 26.744]]}}, {"contact_face": "(001)", "contact_strains_percent": [3.9, -0.8], "area_angstrom2": 80.1, "formula": "Be40Sn49Te45V18", "electron_barrier_eV": 1.83, "hole_barrier_eV": 0.58, "interface_energy_J_per_m2": 0.75, "rough_electron_barriers_at_the_semiconductors_upper_and_lower_faces_from_the_field_in_its_middle_eV": [1.7, 1.95], "k_mesh": [6, 2, 1], "largest_force_eV_per_angstrom": 0.072, "relaxation_settled": true, "thickest_mixed_layer_angstrom": 0.0, "contact_atoms": 67, "contact_atoms_over_3.6_angstrom_from_the_semiconductors": 60, "structure_from_the_learned_potential": {"lattice_angstrom": [[4.002, 4.002, 0.0], [-12.007, 8.005, 0.0], [-4.3, 1.779, 44.556]], "species": ["Sn", "Sn", "Sn", "Sn", "Sn", "Sn", "Sn", "Sn", "Sn", "Sn", "Sn", "Sn", "Te", "Te", "Te", "Te", "Te", "Be", "Be", "Be", "Be", "Be", "Te", "Te", "Te", "Te", "Te", "Be", "Be", "Be", "Be", "Be", "Te", "Te", "Te", "Te", "Te", "Be", "Be", "Be", "Be", "Be", "Te", "Te", "Te", "Te", "Te", "Be", "Be", "Be", "Be", "Be", "Te", "Te", "Te", "Te", "Te", "Be", "Be", "Be", "Be", "Be", "Te", "Te", "Te", "Te", "Te", "Be", "Be", "Be", "Be", "Be", "Te", "Te", "Te", "Te", "Te", "Be", "Be", "Be", "Be", "Be", "Te", "Te", "Te", "Te", "Te", "Be", "Be", "Be", "Be", "Be", "Te", "Te", "Te", "Te", "Te", "Sn", "Sn", "Sn", "Sn", "Sn", "Sn", "Sn", "Sn", "Sn", "Sn", "Sn", "Sn", "Sn", "V", "V", "V", "V", "V", "V", "Sn", "Sn", "Sn", "Sn", "Sn", "Sn", "Sn", "Sn", "Sn", "Sn", "Sn", "Sn", "V", "V", "V", "V", "V", "V", "Sn", "Sn", "Sn", "Sn", "Sn", "Sn", "Sn", "Sn", "Sn", "Sn", "Sn", "Sn", "V", "V", "V", "V", "V", "V"], "cartesian_positions_angstrom": [[-1.989, 5.997, -16.972], [-0.612, 0.708, -16.877], [-7.37, 7.283, -16.877], [-4.155, 7.845, -15.258], [0.156, 4.135, -15.249], [-2.732, 2.927, -15.216], [-5.271, 5.049, -15.206], [-9.564, 10.249, -15.045], [-6.444, 9.743, -15.045], [-8.374, 7.922, -13.31], [-11.625, 8.089, -13.316], [-3.981, 4.003, -12.864], [-0.032, 2.211, -11.388], [-7.962, 5.793, -11.383], [-0.062, 5.719, -11.312], [-3.93, 6.297, -11.317], [-8.0, 10.008, -11.262], [-2.015, 1.973, -9.951], [-5.98, 6.033, -9.95], [1.909, 2.027, -9.929], [-5.905, 9.982, -9.93], [-1.998, 6.008, -9.851], [-10.003, 8.005, -8.535], [-2.021, 3.974, -8.488], [2.001, 4.002, -8.487], [-5.997, 8.007, -8.488], [-5.977, 4.033, -8.486], [-11.995, 7.999, -7.088], [-8.012, 8.012, -7.088], [-0.012, 3.995, -7.078], [-3.987, 8.014, -7.077], [-3.999, 4.003, -7.057], [0.003, 1.993, -5.662], [-8.005, 6.011, -5.661], [-8.004, 10.006, -5.664], [-0.003, 5.996, -5.655], [-3.997, 6.01, -5.656], [-6.004, 10.006, -4.245], [-2.001, 6.004, -4.245], [-6.004, 6.004, -4.245], [2.001, 2.001, -4.245], [-2.001, 2.001, -4.245], [-10.006, 8.005, -2.83], [-2.001, 8.005, -2.83], [-6.004, 8.005, -2.83], [2.001, 4.002, -2.83], [-2.001, 4.002, -2.83], [-4.002, 8.005, -1.415], [0.0, 4.002, -1.415], [-4.002, 4.002, -1.415], [-8.005, 8.005, -1.415], [4.002, 4.002, -1.415], [-8.005, 6.004, 0.0], [0.0, 6.004, 0.0], [-4.002, 6.004, 0.0], [-8.005, 10.006, 0.0], [0.0, 2.001, 0.0], [-2.001, 6.004, 1.415], [2.001, 2.001, 1.415], [-2.001, 2.001, 1.415], [-6.004, 6.004, 1.415], [-6.004, 10.006, 1.415], [-2.001, 8.005, 2.83], [2.001, 4.002, 2.83], [-2.001, 4.002, 2.83], [-6.004, 8.005, 2.83], [-10.006, 8.005, 2.83], [0.0, 4.002, 4.245], [-8.005, 8.005, 4.245], [4.002, 4.002, 4.245], [-4.002, 4.002, 4.245], [-4.002, 8.005, 4.245], [-0.007, 6.001, 5.664], [-8.006, 10.002, 5.658], [-0.008, 2.001, 5.661], [-4.0, 6.008, 5.657], [-7.996, 6.002, 5.668], [-2.011, 1.992, 7.072], [1.996, 1.993, 7.066], [-2.012, 6.012, 7.076], [-6.006, 9.978, 7.075], [-5.985, 6.045, 7.086], [-10.008, 7.984, 8.459], [-5.987, 4.026, 8.478], [1.985, 3.994, 8.499], [-2.027, 3.996, 8.503], [-5.992, 8.014, 8.558], [-7.983, 11.945, 9.864], [-0.032, 4.02, 9.896], [-4.036, 4.042, 9.911], [-3.902, 8.139, 9.955], [-8.088, 7.952, 9.958], [0.021, 1.962, 11.248], [-4.002, 6.064, 11.257], [-7.868, 9.982, 11.306], [-0.058, 5.989, 11.359], [-8.118, 6.036, 11.532], [-6.018, 7.628, 12.833], [2.018, 5.152, 13.257], [2.112, 2.161, 13.295], [-2.157, 5.326, 13.368], [-2.107, 7.535, 15.383], [-10.517, 7.952, 15.436], [-7.414, 8.945, 15.456], [-5.193, 6.467, 15.503], [-0.679, 2.392, 15.58], [0.15, 5.31, 15.606], [2.386, 3.12, 17.186], [-2.941, 4.431, 17.216], [-8.294, 5.771, 17.16], [-6.295, 7.768, 17.718], [-0.978, 6.452, 17.795], [0.395, 1.112, 17.766], [-8.962, 8.45, 17.78], [-3.616, 7.096, 17.772], [-2.269, 1.78, 17.846], [-6.954, 10.447, 18.575], [-5.632, 5.106, 18.614], [-0.27, 3.784, 18.673], [-4.756, 8.208, 20.092], [-3.414, 2.874, 20.147], [-10.079, 9.547, 20.121], [-7.825, 7.341, 20.098], [-2.498, 6.006, 20.134], [2.859, 4.676, 20.14], [-6.96, 10.446, 21.651], [-5.615, 5.108, 21.651], [-0.282, 3.774, 21.697], [-8.298, 5.767, 22.353], [-2.949, 4.441, 22.388], [2.374, 3.096, 22.383], [-6.287, 7.777, 22.449], [-0.951, 6.439, 22.486], [0.387, 1.106, 22.482], [-8.954, 8.436, 23.15], [-3.619, 7.114, 23.15], [-2.283, 1.77, 23.218], [-5.834, 9.344, 24.693], [-4.478, 4.015, 24.714], [0.835, 2.668, 24.742], [-6.75, 6.21, 24.692], [-1.407, 4.879, 24.745], [-8.104, 11.538, 24.714], [-3.586, 7.125, 26.214], [-2.286, 1.77, 26.347], [-8.994, 8.424, 26.213], [-5.598, 5.136, 27.017], [-0.291, 3.774, 27.085], [-6.991, 10.417, 27.017], [-8.294, 5.776, 27.056], [-2.966, 4.486, 27.078], [2.389, 3.06, 27.081]]}, "structure_relaxed_in_r2scan": {"lattice_angstrom": [[4.002, 4.002, 0.0], [-12.007, 8.005, 0.0], [-4.278, 1.746, 44.527]], "species": ["Sn", "Sn", "Sn", "Sn", "Sn", "Sn", "Sn", "Sn", "Sn", "Sn", "Sn", "Sn", "Te", "Te", "Te", "Te", "Te", "Be", "Be", "Be", "Be", "Be", "Te", "Te", "Te", "Te", "Te", "Be", "Be", "Be", "Be", "Be", "Te", "Te", "Te", "Te", "Te", "Be", "Be", "Be", "Be", "Be", "Te", "Te", "Te", "Te", "Te", "Be", "Be", "Be", "Be", "Be", "Te", "Te", "Te", "Te", "Te", "Be", "Be", "Be", "Be", "Be", "Te", "Te", "Te", "Te", "Te", "Be", "Be", "Be", "Be", "Be", "Te", "Te", "Te", "Te", "Te", "Be", "Be", "Be", "Be", "Be", "Te", "Te", "Te", "Te", "Te", "Be", "Be", "Be", "Be", "Be", "Te", "Te", "Te", "Te", "Te", "Sn", "Sn", "Sn", "Sn", "Sn", "Sn", "Sn", "Sn", "Sn", "Sn", "Sn", "Sn", "Sn", "V", "V", "V", "V", "V", "V", "Sn", "Sn", "Sn", "Sn", "Sn", "Sn", "Sn", "Sn", "Sn", "Sn", "Sn", "Sn", "V", "V", "V", "V", "V", "V", "Sn", "Sn", "Sn", "Sn", "Sn", "Sn", "Sn", "Sn", "Sn", "Sn", "Sn", "Sn", "V", "V", "V", "V", "V", "V"], "cartesian_positions_angstrom": [[-2.0, 6.0, -16.966], [-0.576, 0.732, -16.811], [-7.429, 7.268, -16.81], [-4.211, 7.828, -15.312], [0.208, 4.167, -15.315], [-2.712, 2.952, -15.163], [-5.288, 5.037, -15.163], [-9.517, 10.289, -14.99], [-6.495, 9.713, -14.986], [-8.453, 7.906, -13.237], [-11.553, 8.101, -13.241], [-3.998, 3.999, -12.818], [-0.041, 2.192, -11.316], [-7.96, 5.808, -11.317], [-0.084, 5.691, -11.308], [-3.925, 6.315, -11.313], [-8.001, 10.006, -11.239], [-2.041, 1.97, -9.926], [-5.965, 6.032, -9.923], [1.922, 2.029, -9.892], [-5.918, 9.978, -9.891], [-2.005, 6.002, -9.843], [-10.006, 8.005, -8.503], [-2.03, 3.974, -8.476], [1.984, 4.007, -8.464], [-5.987, 8.0, -8.464], [-5.977, 4.027, -8.477], [-12.005, 8.006, -7.077], [-8.007, 8.003, -7.076], [-0.022, 3.993, -7.07], [-3.982, 8.012, -7.068], [-4.004, 4.001, -7.048], [-0.0, 1.996, -5.654], [-8.005, 6.007, -5.654], [-8.005, 10.006, -5.662], [-0.005, 5.996, -5.651], [-3.997, 6.01, -5.65], [-6.004, 10.006, -4.245], [-2.001, 6.004, -4.245], [-6.004, 6.004, -4.245], [2.001, 2.001, -4.245], [-2.001, 2.001, -4.245], [-10.006, 8.005, -2.83], [-2.001, 8.005, -2.83], [-6.004, 8.005, -2.83], [2.001, 4.002, -2.83], [-2.001, 4.002, -2.83], [-4.002, 8.005, -1.415], [0.0, 4.002, -1.415], [-4.002, 4.002, -1.415], [-8.005, 8.005, -1.415], [4.002, 4.002, -1.415], [-8.005, 6.004, 0.0], [0.0, 6.004, 0.0], [-4.002, 6.004, 0.0], [-8.005, 10.006, 0.0], [0.0, 2.001, 0.0], [-2.001, 6.004, 1.415], [2.001, 2.001, 1.415], [-2.001, 2.001, 1.415], [-6.004, 6.004, 1.415], [-6.004, 10.006, 1.415], [-2.001, 8.005, 2.83], [2.001, 4.002, 2.83], [-2.001, 4.002, 2.83], [-6.004, 8.005, 2.83], [-10.006, 8.005, 2.83], [0.0, 4.002, 4.245], [-8.005, 8.005, 4.245], [4.002, 4.002, 4.245], [-4.002, 4.002, 4.245], [-4.002, 8.005, 4.245], [-0.004, 6.006, 5.662], [-8.007, 10.007, 5.661], [-0.004, 2.005, 5.662], [-4.004, 6.015, 5.657], [-8.001, 6.009, 5.667], [-2.006, 2.006, 7.068], [1.996, 2.004, 7.07], [-2.01, 6.028, 7.066], [-6.005, 10.0, 7.074], [-5.991, 6.059, 7.082], [-10.009, 7.999, 8.464], [-5.993, 4.045, 8.459], [1.992, 4.014, 8.495], [-2.022, 4.017, 8.485], [-5.998, 8.042, 8.545], [-7.983, 11.96, 9.876], [-0.03, 4.053, 9.881], [-4.034, 4.067, 9.886], [-3.904, 8.146, 9.934], [-8.078, 7.983, 9.948], [-0.014, 1.995, 11.233], [-4.048, 6.094, 11.236], [-7.873, 9.99, 11.32], [-0.068, 6.031, 11.332], [-8.129, 6.061, 11.489], [-6.088, 7.594, 12.964], [1.986, 5.167, 13.291], [2.05, 2.164, 13.264], [-2.168, 5.337, 13.301], [-2.06, 7.469, 15.373], [-10.525, 7.887, 15.475], [-7.453, 8.919, 15.442], [-5.184, 6.344, 15.527], [-0.644, 2.335, 15.564], [0.121, 5.164, 15.584], [2.381, 3.072, 17.167], [-2.94, 4.366, 17.14], [-8.278, 5.724, 17.08], [-6.306, 7.74, 17.698], [-0.986, 6.382, 17.765], [0.395, 1.081, 17.784], [-8.936, 8.42, 17.78], [-3.597, 7.039, 17.73], [-2.258, 1.72, 17.806], [-6.935, 10.409, 18.537], [-5.634, 5.054, 18.576], [-0.284, 3.739, 18.665], [-4.762, 8.169, 20.066], [-3.418, 2.833, 20.125], [-10.082, 9.501, 20.123], [-7.805, 7.288, 20.084], [-2.478, 5.966, 20.101], [2.866, 4.633, 20.133], [-6.948, 10.411, 21.61], [-5.61, 5.072, 21.6], [-0.272, 3.741, 21.62], [-8.285, 5.736, 22.358], [-2.943, 4.411, 22.377], [2.408, 3.084, 22.383], [-6.276, 7.746, 22.432], [-0.94, 6.417, 22.459], [0.372, 1.051, 22.468], [-8.944, 8.41, 23.16], [-3.617, 7.075, 23.156], [-2.282, 1.743, 23.224], [-5.826, 9.323, 24.692], [-4.448, 4.001, 24.716], [0.842, 2.616, 24.713], [-6.734, 6.165, 24.688], [-1.387, 4.872, 24.71], [-8.11, 11.487, 24.724], [-3.544, 7.102, 26.223], [-2.277, 1.742, 26.352], [-9.015, 8.387, 26.226], [-5.592, 5.106, 27.029], [-0.279, 3.744, 27.044], [-6.973, 10.386, 27.033], [-8.275, 5.743, 27.056], [-2.864, 4.458, 27.028], [2.321, 3.027, 27.033]]}}], "notes_on_the_results": {"notes": ["in cells 1 and 2 the two interfaces together are rich in the semiconductor's anions, as the search could choose among a face's endings and add atoms; a real contact with fewer to draw on could have another barrier", "the search could add or remove atoms at the chemical potentials given, as if from a reservoir, and the interface energy includes what that gained; had the two crystals been their only source, with pure elements left over, the same cells would give 1.06 J/m², or less if those elements reacted in turn"]}, "run_times": ["structure search with the learned potential PET-MAD, 2 runs (151 to 152 atoms): 815 to 869 s each on 16 vCPUs (AMD EPYC, Intel Xeon).", "r²SCAN relaxation in our DFT code, 2 runs (151 to 152 atoms): 194 to 363 s each on 16 vCPUs (AMD EPYC).", "r²SCAN single point in our DFT code (151 atoms): 1,366 s on 60 vCPUs (Intel Xeon).", "r²SCAN single point in our DFT code (152 atoms): 204 s on 60 vCPUs (AMD EPYC)."]}